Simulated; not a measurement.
{"formula": "Zr4MnNiAs2", "space_group": "Pm", "property": "Bader charges", "method": {"name": "r²SCAN, with Bader's analysis of the density", "program": "our DFT code", "known_error": "In our tests on over 100 crystals, our DFT code's and VASP's mean charges of an element differed by 0.01 e in the median, and by about 0.3 e at most, in perchlorates, where our DFT code's match a calculation with all the electrons."}, "notes": ["Sites are numbered by element in the order of the structure's list, and are given only where an element's atoms differ by 0.05 e or more.", "A Bader charge is not an oxidation state: in a salt it's usually smaller, and in an alloy it also counts how the atoms share the space.", "Our own script averages the atoms' charges, and gives any maximum of the density on a bond between two like atoms of a non-metal or metalloid to those atoms.", "Electrons between the atoms, as in an electride, count as an atom's unless the density has a maximum there.", "The remaining notes are on the crystal's structure and ground state.", "r²SCAN can give a metal moments that are too large, or that the real one lacks, and can choose the wrong order."], "structure": {"cell": {"a": 5.4, "b": 3.739, "c": 7.675, "beta": 110.25}, "sites": [["Zr", "1a", 0, 0, 0], ["Zr", "1a", 0.4798, 0, 0.477], ["Zr", "1b", 0.0667, 0.5, 0.6345], ["Zr", "1b", 0.5529, 0.5, 0.1341], ["Mn", "1a", 0.409, 0, 0.8539], ["Ni", "1b", 0.1372, 0.5, 0.2703], ["As", "1a", 0.914, 0, 0.3503], ["As", "1b", 0.6443, 0.5, 0.7677]], "relaxed_in": "r²SCAN", "starting_structure": "a calculated one from the Open Quantum Materials Database"}, "values": {"mean_charges_e": {"Zr": 1.38, "Mn": -0.95, "Ni": -1.38, "As": -1.6}, "charges_of_unlike_sites_e": {"Zr1": 1.43, "Zr2": 1.43, "Zr3": 1.33, "Zr4": 1.34, "As1": -1.52, "As2": -1.68}, "mean_basin_volumes_Å3": {"Zr": 15.6, "Mn": 19.2, "Ni": 18.5, "As": 22.7}}, "ground_state": {"method": "r²SCAN", "program": "our DFT code", "energy_above_hull_meV_per_atom": 66, "magnetic_order": "antiferromagnetic"}, "run_times": {"this_property": ["Our DFT code, r²SCAN single point with Bader charges (16 atoms, 330 k-points, spin-polarised): 2.1 min on 16 vCPUs (AMD EPYC)."]}}